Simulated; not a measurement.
{"series": "Exchange of hydroxide, oxide or water for H₃PO₄, to give Mo(VI) with n × phosphate, at a net charge of −2", "what_changes": "the number of ligands, n", "about": "These values are gathered from the members' own records, and the series may have further members that aren't given here. A pair of members is compared in the methods that have both. The methods disagree on it if two put it in opposite orders, each by more than any stated margin, and it's otherwise too close to tell if one is within that margin. Signs are counted likewise. A percentage is null where the mean size is within the margin. Agreement between methods doesn't show that they're right.", "quantities": [{"quantity": "log₁₀ K of exchange, with 12 outer waters", "methods_and_checks": ["Single points in def2-TZVPD and SMD water, with any CCSD(T) in a local approximation (DLPNO) and near its basis limit, on B3LYP-D4's structures and vibrations of the lowest forms that a learned potential proposed, at 25 °C. Any CCSD(T) has ωB97M-V's outer waters. All methods share their arrangements, which scatter by about 6 kJ/mol a solute, so small differences between members may be chance. We found too few measured constants of this sort to check it. As a rough guide, this is the check of our binding constants. Against 553 binding constants that were measured, or follow from measured constants, ωB97M-V's values with 12 outer waters were 2.5 powers of ten off on average (50% of their mean size), with a mean error of +1.8.", "The local approximation can err more for a metal's oxo ions than for other species. On seven such reactions it was within 0.04 eV of canonical CCSD(T) for four, and off by 1.0, 2.2 and 2.3 powers of ten for the rest, the last being for HMnO₄'s pKa with no outer waters, which it puts at −2.0 against the canonical −4.3 (about 50% off)."], "members": [{"member": "n = 1", "note": "[MoO₄]²⁻ + H₃PO₄ ⇌ [MoO₃(HPO₄)]²⁻ + H₂O.", "ωB97M-V": 3.4, "PBE0-D3(BJ)": 2.0, "r²SCAN-D4": 0.8, "CCSD(T)": 4.5}, {"member": "n = 2", "note": "[MoO₃(HPO₄)]²⁻ + H₃PO₄ + H₂O ⇌ [MoO₂(HPO₄)(H₂PO₄)(OH)(H₂O)]²⁻.", "ωB97M-V": 2.0, "PBE0-D3(BJ)": -3.2, "r²SCAN-D4": -1.9, "CCSD(T)": 1.8}], "agreement": {"margin": 0.5, "all methods": {"on_each_member's_sign": {"agree": 1, "disagree": 1}, "on_each_pair's_order": {"agree": 1, "disagree": 0}}, "PBE0-D3(BJ) against ωB97M-V": {"on_each_member's_sign": {"agree": 1, "disagree": 1}, "on_each_pair's_order": {"agree": 1, "disagree": 0}, "mean_difference": -3.3, "mean_absolute_difference_as_percent_of_the_mean_size": 122.2, "mean_absolute_difference_in_changes_between_members_as_percent_of_their_mean_size": 271.4}, "r²SCAN-D4 against ωB97M-V": {"on_each_member's_sign": {"agree": 1, "disagree": 1}, "on_each_pair's_order": {"agree": 1, "disagree": 0}, "mean_difference": -3.25, "mean_absolute_difference_as_percent_of_the_mean_size": 120.4, "mean_absolute_difference_in_changes_between_members_as_percent_of_their_mean_size": 92.9}, "CCSD(T) against ωB97M-V": {"on_each_member's_sign": {"agree": 2, "disagree": 0}, "on_each_pair's_order": {"agree": 1, "disagree": 0}, "mean_difference": 0.45, "mean_absolute_difference_as_percent_of_the_mean_size": 24.1, "mean_absolute_difference_in_changes_between_members_as_percent_of_their_mean_size": 92.9}}}, {"quantity": "log₁₀ K of exchange, with no outer waters", "methods_and_checks": ["Single points in def2-TZVPD and SMD water, with any CCSD(T) in a local approximation (DLPNO) and near its basis limit, on B3LYP-D4's structures and vibrations of the lowest forms that a learned potential proposed, at 25 °C. Each species' form was chosen by ωB97M-V, allowing for outer waters, and so needn't be its lowest without them, or in another method. We found too few measured constants of this sort to check it. As a rough guide, this is the check of our binding constants. Against 553 binding constants that were measured, or follow from measured constants, ωB97M-V's values with no outer waters were 9.3 powers of ten off on average (185% of their mean size), with a mean error of +9.3.", "The local approximation can err more for a metal's oxo ions than for other species. On seven such reactions it was within 0.04 eV of canonical CCSD(T) for four, and off by 1.0, 2.2 and 2.3 powers of ten for the rest, the last being for HMnO₄'s pKa with no outer waters, which it puts at −2.0 against the canonical −4.3 (about 50% off)."], "members": [{"member": "n = 1", "note": "[MoO₄]²⁻ + H₃PO₄ ⇌ [MoO₃(HPO₄)]²⁻ + H₂O.", "ωB97M-V": 9.4, "PBE0-D3(BJ)": 9.2, "r²SCAN-D4": 8.6, "LC-ωPBE-D3(BJ)": 10.1, "CCSD(T)": 10.5}, {"member": "n = 2", "note": "[MoO₃(HPO₄)]²⁻ + H₃PO₄ + H₂O ⇌ [MoO₂(HPO₄)(H₂PO₄)(OH)(H₂O)]²⁻.", "ωB97M-V": 3.8, "PBE0-D3(BJ)": 3.3, "r²SCAN-D4": 5.4, "LC-ωPBE-D3(BJ)": 4.0, "CCSD(T)": 3.6}], "agreement": {"margin": 0.5, "all methods": {"on_each_member's_sign": {"agree": 2, "disagree": 0}, "on_each_pair's_order": {"agree": 1, "disagree": 0}}, "PBE0-D3(BJ) against ωB97M-V": {"on_each_member's_sign": {"agree": 2, "disagree": 0}, "on_each_pair's_order": {"agree": 1, "disagree": 0}, "mean_difference": -0.35, "mean_absolute_difference_as_percent_of_the_mean_size": 5.3, "mean_absolute_difference_in_changes_between_members_as_percent_of_their_mean_size": 5.4}, "r²SCAN-D4 against ωB97M-V": {"on_each_member's_sign": {"agree": 2, "disagree": 0}, "on_each_pair's_order": {"agree": 1, "disagree": 0}, "mean_difference": 0.4, "mean_absolute_difference_as_percent_of_the_mean_size": 18.2, "mean_absolute_difference_in_changes_between_members_as_percent_of_their_mean_size": 42.9}, "LC-ωPBE-D3(BJ) against ωB97M-V": {"on_each_member's_sign": {"agree": 2, "disagree": 0}, "on_each_pair's_order": {"agree": 1, "disagree": 0}, "mean_difference": 0.45, "mean_absolute_difference_as_percent_of_the_mean_size": 6.8, "mean_absolute_difference_in_changes_between_members_as_percent_of_their_mean_size": 8.9}, "CCSD(T) against ωB97M-V": {"on_each_member's_sign": {"agree": 2, "disagree": 0}, "on_each_pair's_order": {"agree": 1, "disagree": 0}, "mean_difference": 0.45, "mean_absolute_difference_as_percent_of_the_mean_size": 9.8, "mean_absolute_difference_in_changes_between_members_as_percent_of_their_mean_size": 23.2}}}, {"quantity": "the product's shortest bond from the centre to that ligand, in Å", "methods_and_checks": ["B3LYP-D4 in C-PCM water, with no outer waters. Each species' form was chosen by ωB97M-V, allowing for outer waters, and so needn't be its lowest without them, or in another method."], "members": [{"member": "n = 1", "note": "In [MoO₃(HPO₄)]²⁻.", "B3LYP-D4": 1.921}, {"member": "n = 2", "note": "In [MoO₂(HPO₄)(H₂PO₄)(OH)(H₂O)]²⁻.", "B3LYP-D4": 1.953}]}]}